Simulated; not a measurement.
{"formula": "Sr2TeCl2", "space_group": "P-3m1", "property": "effective masses", "method": {"name": "r²SCAN+rVV10 without spin–orbit coupling or phonons, as the bare bands' conductivity masses, averaged over each edge's carriers at 300 K", "program": "The DFT code and BoltzTraP2 26.3.1", "known_error": "In our tests against HSE06 with spin–orbit coupling, r²SCAN's mean masses were 8% off for the electrons of 12 semiconductors and 13% off for the holes of nine, which were mostly too light."}, "notes": ["A carrier's mass is the harmonic mean over directions.", "The distance to the next band is the least at one k-point, among the states within 0.1 eV of the edge.", "Spin–orbit coupling on its heavy atoms can change the masses markedly.", "Spin–orbit coupling splits a degenerate valence top, and can make the holes' density-of-states mass lighter.", "The remaining notes are on the crystal's structure and ground state.", "The gap in r²SCAN+rVV10 is typically 20 to 30% too narrow, by our tests.", "With spin–orbit coupling a gap in r²SCAN+rVV10 is usually too narrow, so it needn't be nearer the real one than the gap without."], "values": {"electron_mass_mₑ": 0.56, "electron_masses_by_direction_mₑ": {"in the ab plane": 0.52, "along c": 0.64}, "electron_density_of_states_mass_mₑ": 1.2, "effective_density_of_conduction_states_at_300_K_per_cm3": 3.5e+19, "conduction_bottom_at": "M", "distance_to_the_next_conduction_band_eV": 1.36, "hole_mass_mₑ": 1.5, "hole_masses_by_direction_mₑ": {"in the ab plane": 0.99, "along c": 45}, "hole_density_of_states_mass_mₑ": 4.2, "effective_density_of_valence_states_at_300_K_per_cm3": 2.1e+20, "valence_top_at": "Γ", "distance_to_the_next_valence_band_eV": 0.0}, "structure": {"cell": {"a": 4.778, "c": 7.996}, "sites": [["Sr", "2d", "1/3", "2/3", 0.2406], ["Te", "1a", 0, 0, 0], ["Cl", "2d", "1/3", "2/3", 0.6258]], "relaxed_in": "r²SCAN+rVV10", "starting_structure": "a calculated one from the Alexandria database"}, "ground_state": {"method": "r²SCAN+rVV10", "program": "dft", "energy_above_hull_meV_per_atom": 16, "magnetic_order": "none"}, "notes_on_the_results": {"notes": ["Two bands meet at the valence top, to within 5 meV."]}, "run_times": {"this_property": ["r²SCAN+rVV10 single point with band energies, 3 runs (5 atoms, 75 k-points): from 6 s (bands at 1 k-point) to 13 s (bands at 163 k-points) on 4 vCPUs (Intel Xeon), summing to 30 s.", "r²SCAN+rVV10 single point with band energies, 4 runs (5 atoms, 75 k-points): from 5 s (bands at 264 k-points) to 10 s (bands at 320 k-points) on 16 vCPUs (Intel Xeon), summing to 29 s.", "BoltzTraP2, band interpolation and Boltzmann transport (5 atoms, 3 bands, 693 irreducible k-points): 31 s on 4 vCPUs (AMD EPYC).", "Together these used 12 vCPU-minutes."]}}